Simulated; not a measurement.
{"formula": "V12Ge3Si", "space_group": "Pmmm", "property": "magnetic ground state among collinear orders", "method": {"name": "r²SCAN", "program": "dft", "known_error": "On metals of V to Ni other than oxides and halides in our tests, it told rightly whether a magnet has a net moment or is an antiferromagnet in 82 of 96, made strong magnets' net moments 14% too large on average, and gave moments to 13 of 22 that have no magnetic order. Its competing phases and elements may have used any of our builds. Put on one zero, their energies agreed within 0.13 meV per atom in nine of ten, but about one magnetic run in fifty ended in another state."}, "notes": ["The moments are spins alone, and a site's is that within a sphere whose radius is about 0.4 of its atom's shortest bond.", "A label such as V1 counts that element's sites, in the structure's order.", "Moments that are too large can reverse the polarisation's sign, as they do in iron.", "In our tests r²SCAN made most magnetic metals' net moments too large, a few by over half. A weak moment can be several times too large, and even a large one may not be real."], "caution": "Some of these results are doubtful; see the notes after them.", "values": {"magnetic_order": "ferromagnetic", "kind_of_order_is_decided_in_this_method": false, "net_moment_μB_per_formula_unit": 2.39, "magnetisation_T": 0.13, "site_moments_μB": {"V1": 0.12, "V2": 0.16, "V3": 0.15, "V4": 0.13, "V5": 0.16}, "spin_polarisation_at_fermi_level_percent": -33, "list_of_orders": [{"order": "parallel spins", "energy_meV_per_magnetic_atom": 0}, {"order": "no moments", "energy_meV_per_magnetic_atom": 3.0}]}, "structure": {"cell": {"a": 4.72, "b": 4.72, "c": 9.445}, "sites": [["V", "2i", 0.2485, 0, 0], ["V", "2j", 0.2573, 0, 0.5], ["V", "2r", 0, 0.5, 0.1247], ["V", "2r", 0, 0.5, 0.378], ["V", "4v", 0.5, 0.2534, 0.2539], ["Ge", "1f", 0.5, 0.5, 0], ["Ge", "2q", 0, 0, 0.2504], ["Si", "1h", 0.5, 0.5, 0.5]], "relaxed_in": "r²SCAN", "starting_structure": "a calculated one from the Alexandria database"}, "ground_state": {"method": "r²SCAN", "program": "dft", "energy_above_hull_meV_per_atom": 0}, "notes_on_the_results": {"notes": ["By their coarse meshes of k-points, the list's energies can be several meV off.", "The polarisation is averaged over about 0.1 eV, and is negative since it favours the minority spin.", "The magnetic order is undecided, since the lowest states are too close to rank with confidence. One of them has no moments, and the values are for another. DFT often gives a metal weak moments that the real one lacks, so this one's may not be real.", "This is the lowest state found from 11 collinear starts. The list's distances and energies, per V, are from rougher runs with fewer k-points, on the structure relaxed from parallel spins. With the full k-points, and relaxed only where that promised a gain, the best other state lies 2.7 meV per V higher."]}}